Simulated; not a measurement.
{"material": "Fm-3m TaC(100) on I4/mmm In(110)", "family": "joints between two conductors", "design": {"substrate": "In", "film": "TaC", "fit": 1}, "method": "One abrupt interface between two stoichiometric slabs in vacuum, at 0 K, with the film strained to the substrate. Indices are on the axes of each space group's standard setting. Each crystal was relaxed beforehand in r²SCAN+rVV10 in VASP. The learned potential PET-MAD ranked its faces and endings, and with D3 chose the arrangement, and but for magnetic metals and some other magnets set the film's thinning and inner displacements and each slab's far face, which DFT holds as they are. r²SCAN+rVV10 in our DFT code (PAW, 480 eV, dipole correction) relaxed up to 6 Å on each side of the interface, and the same atoms of each slab alone, for up to three pairs of endings. The values are those of the pair with the highest work of separation less the cost of its two cuts, which is the potential's less what the bare slabs gain in DFT.", "check_against_measurements": {"summary": "The works were compared with published values for 30 pairs. The 6 pairs of solid elements, whose values rest on estimated surface energies, were 0.27 J/m² off (root mean square), but the 24 of a metal on a carbide, nitride or boride, mostly measured as liquid drops and then raised by 28% (the median by which the solid metals' calculated surface energies exceed their liquids' measured surface tensions), were 1.3 J/m² too high on average, and their differences hardly beat predicting none (1.15 against 1.26 J/m²). The work functions of 41 faces, nearly all of elements, were 0.31 eV off, and 0.11 eV too low on average. Works between other compounds, and the distance, are unchecked. About a fifth of the library was added after this comparison: most of its magnets, ordered alloys and semimetals, every crystal of over 24 atoms, and those with Pr, Nd or a noble gas.", "properties": {"work of separation": {"bar": "missed, with an error in a change of 1.18 J/m², against a bar of 0.45 and 1.44 for predicting no change", "least_change_taken_as_resolved": "1.45 J/m²"}, "contact potential": {"bar": "missed, with an error in a change of 0.41 eV, against a bar of 0.30 and 0.82 for predicting no change", "least_change_taken_as_resolved": "0.45 eV"}}}, "warnings": ["Nothing tests how far the two crystals would react in time, or whether this interface could be grown. Other faces, endings or oxygen contents can give very different values."], "caution": "Some of these results are doubtful; see the notes after them.", "substrate": {"formula": "In", "space_group": "I4/mmm", "face": "(110)", "cells_in_the_ending": 1, "outer_planes_before_relaxing": "In, In at 2.3 Å", "bare_work_function_eV": 4.12}, "film": {"formula": "TaC", "space_group": "Fm-3m", "face": "(100)", "cells_in_the_ending": 1, "outer_planes_before_relaxing": "TaC, TaC at 2.2 Å", "on_the_relaxed_bare_face": "each element's outermost atom lies at a depth of 0.0 Å for C and 0.2 Å for Ta", "note": "The lattice lengths are the unstrained crystal's, and the bare levels the strained film's.", "bare_work_function_eV": 3.7}, "fit": "9 cells of TaC(100) on 8 of In(110), with [01-1] along [1-10], in 88.3 Å² and 148 atoms; the film is strained by −0.1% and −1.0% in the plane and +0.4% along its normal", "values": {"work_of_separation_J_per_m2": 1.11, "shortest_distance_across_A": 2.66, "contact_potential_eV": -0.42}, "standard_errors": {}, "definitions": {"work_of_separation_J_per_m2": "The energy to part the interface into two relaxed slabs, with the film still strained.", "shortest_distance_across_A": "The shortest distance between an atom of the substrate and one of the film.", "contact_potential_eV": "The film's work function less the substrate's, on the bare faces that join."}, "search": ["the learned potential PET-MAD, with D3's dispersion, relaxed 32 placings, and has a work of separation of 1.10 J/m² for this one", "TaC ends, before relaxing and in one cell of its face, in TaC, TaC at 2.2 Å"], "other_endings": [], "bonding": "shortest distance across 2.66 Å (C–In, the film's atom first); contacts within 1.17 times their covalent radii and 0.7 Å of both atoms' shortest: Ta–In 13.6 per nm² at 3.03–3.26 Å", "structure": {"cell_A": [[6.583, 6.645, 0.0], [-6.707, 6.645, 0.0], [0.0, 0.0, 38.4]], "symbols": "In In In In In In In In In In In In In In In In In In In In In In In In In In In In In In In In In In In In In In In In Ta C Ta C Ta C Ta C Ta C Ta C Ta C Ta C Ta C Ta C Ta C Ta C Ta C Ta C Ta C Ta C Ta C Ta C Ta C Ta C Ta C Ta C Ta C Ta C Ta C Ta C Ta C Ta C Ta C Ta C Ta C Ta C Ta C Ta C Ta C Ta C Ta C Ta C Ta C Ta C Ta C Ta C Ta C Ta C Ta C Ta C Ta C Ta C Ta C Ta C Ta C Ta C Ta C Ta C", "substrate_atoms": 40, "positions_from_the_learned_potential_A": [[3.23, 9.97, 7.61], [-1.71, 4.98, 9.95], [-3.35, 3.32, 12.28], [-1.71, 5.0, 14.58], [-3.31, 3.4, 16.75], [-3.38, 6.64, 7.61], [-1.74, 8.3, 9.95], [-3.38, 6.64, 12.28], [-1.78, 8.32, 14.61], [-3.41, 6.7, 17.0], [-0.12, 13.29, 7.61], [-5.06, 8.3, 9.95], [0.0, 0.0, 12.28], [1.64, 1.67, 14.59], [0.01, 0.04, 17.02], [-0.03, 3.32, 7.61], [1.62, 4.98, 9.95], [-0.03, 3.32, 12.28], [1.61, 4.97, 14.61], [-0.01, 3.32, 17.0], [-0.06, 6.64, 7.61], [1.58, 8.3, 9.95], [-0.06, 6.64, 12.28], [1.58, 8.32, 14.68], [-0.12, 6.62, 16.74], [-0.09, 9.97, 7.61], [1.55, 11.62, 9.95], [-0.09, 9.97, 12.28], [-5.03, 5.03, 14.61], [-0.14, 10.03, 16.74], [-3.41, 9.97, 7.61], [-1.77, 11.62, 9.95], [3.29, 3.32, 12.28], [4.93, 5.0, 14.59], [3.26, 3.33, 17.0], [3.26, 6.64, 7.61], [4.91, 8.3, 9.95], [3.26, 6.64, 12.28], [-1.65, 1.68, 14.61], [3.3, 6.63, 16.74], [-0.57, 3.93, 30.56], [-0.59, 6.14, 30.79], [-2.79, 3.92, 28.42], [-0.58, 3.92, 28.5], [-0.57, 3.92, 26.25], [-0.55, 1.71, 26.25], [-2.79, 3.92, 24.0], [-0.58, 3.92, 24.03], [-0.59, 3.94, 21.82], [-2.8, 3.92, 21.76], [-2.8, 3.91, 19.64], [-0.58, 3.93, 19.47], [1.62, 6.14, 30.56], [1.6, 8.35, 30.79], [-0.6, 6.14, 28.42], [1.62, 6.14, 28.5], [1.62, 6.14, 26.25], [1.64, 3.92, 26.25], [-0.6, 6.14, 24.0], [1.62, 6.14, 24.04], [1.62, 6.12, 21.83], [-0.59, 6.14, 21.76], [-0.58, 6.16, 19.64], [1.62, 6.14, 19.51], [3.82, 8.36, 30.56], [-2.79, 3.92, 30.79], [1.6, 8.35, 28.42], [3.81, 8.35, 28.5], [3.81, 8.35, 26.25], [3.83, 6.14, 26.25], [1.6, 8.36, 23.99], [3.81, 8.35, 24.04], [3.83, 8.35, 21.84], [1.6, 8.35, 21.76], [1.6, 8.36, 19.69], [3.82, 8.35, 19.51], [1.66, 1.71, 30.56], [1.64, 3.92, 30.79], [-0.55, 1.71, 28.42], [1.66, 1.71, 28.5], [1.66, 1.71, 26.25], [-5.03, 6.14, 26.25], [-0.55, 1.71, 24.0], [1.66, 1.71, 24.05], [1.66, 1.71, 21.85], [-0.55, 1.71, 21.78], [-0.55, 1.71, 19.69], [1.66, 1.71, 19.55], [3.86, 3.93, 30.56], [3.84, 6.14, 30.79], [1.64, 3.92, 28.42], [3.85, 3.92, 28.5], [3.86, 3.92, 26.25], [-2.83, 8.35, 26.25], [1.64, 3.92, 24.0], [3.86, 3.92, 24.03], [3.87, 3.94, 21.82], [1.64, 3.92, 21.77], [1.64, 3.92, 19.69], [3.86, 3.93, 19.46], [6.05, 6.14, 30.56], [-0.55, 1.71, 30.79], [3.83, 6.14, 28.42], [6.05, 6.14, 28.5], [6.05, 6.14, 26.25], [-0.64, 10.57, 26.25], [3.83, 6.14, 24.0], [6.05, 6.14, 24.03], [6.03, 6.12, 21.82], [3.82, 6.14, 21.76], [3.82, 6.16, 19.64], [6.05, 6.14, 19.47], [-2.81, 6.14, 30.56], [-2.83, 8.35, 30.79], [-5.03, 6.14, 28.42], [-2.81, 6.14, 28.5], [-2.81, 6.14, 26.25], [-2.79, 3.92, 26.25], [-5.02, 6.14, 24.0], [-2.81, 6.14, 24.03], [-2.8, 6.12, 21.82], [-5.03, 6.14, 21.78], [-5.02, 6.14, 19.69], [-2.81, 6.14, 19.46], [-0.61, 8.36, 30.56], [-0.63, 10.57, 30.79], [-2.83, 8.35, 28.42], [-0.62, 8.35, 28.5], [-0.62, 8.35, 26.25], [-0.6, 6.14, 26.25], [-2.83, 8.36, 24.0], [-0.62, 8.35, 24.04], [-0.63, 8.35, 21.83], [-2.84, 8.35, 21.77], [-2.83, 8.36, 19.69], [-0.62, 8.35, 19.51], [1.58, 10.57, 30.56], [-5.02, 6.14, 30.79], [-0.64, 10.57, 28.42], [1.58, 10.57, 28.5], [1.58, 10.57, 26.25], [1.6, 8.35, 26.25], [-0.63, 10.57, 24.0], [1.58, 10.57, 24.04], [1.58, 10.58, 21.83], [-0.63, 10.56, 21.76], [-0.62, 10.55, 19.64], [1.58, 10.57, 19.51]], "relaxed_positions_A": [[3.23, 9.97, 7.61], [-1.71, 4.98, 9.95], [-3.35, 3.32, 12.28], [-1.72, 5.01, 14.57], [-3.37, 3.34, 16.77], [-3.38, 6.64, 7.61], [-1.74, 8.3, 9.95], [-3.38, 6.64, 12.28], [-1.75, 8.33, 14.55], [-3.38, 6.67, 16.99], [-0.12, 13.29, 7.61], [-5.06, 8.3, 9.95], [0.0, 0.0, 12.28], [1.64, 1.69, 14.54], [0.01, 0.04, 17.0], [-0.03, 3.32, 7.61], [1.62, 4.98, 9.95], [-0.03, 3.32, 12.28], [1.61, 5.01, 14.55], [-0.04, 3.36, 16.99], [-0.06, 6.64, 7.61], [1.58, 8.3, 9.95], [-0.06, 6.64, 12.28], [1.58, 8.33, 14.54], [-0.05, 6.69, 16.77], [-0.09, 9.97, 7.61], [1.55, 11.62, 9.95], [-0.09, 9.97, 12.28], [-5.04, 5.01, 14.55], [-0.09, 9.99, 16.77], [-3.41, 9.97, 7.61], [-1.77, 11.62, 9.95], [3.29, 3.32, 12.28], [4.93, 5.01, 14.58], [3.27, 3.34, 16.99], [3.26, 6.64, 7.61], [4.91, 8.3, 9.95], [3.26, 6.64, 12.28], [-1.68, 1.69, 14.55], [3.25, 6.68, 16.77], [-0.57, 3.93, 30.62], [-0.59, 6.14, 30.84], [-2.79, 3.92, 28.48], [-0.58, 3.92, 28.55], [-0.58, 3.92, 26.3], [-0.55, 1.71, 26.3], [-2.78, 3.94, 24.04], [-0.56, 3.91, 24.1], [-0.62, 3.95, 21.89], [-2.81, 3.9, 21.83], [-2.8, 3.91, 19.69], [-0.58, 3.92, 19.54], [1.62, 6.14, 30.62], [1.6, 8.36, 30.84], [-0.6, 6.14, 28.48], [1.62, 6.14, 28.55], [1.62, 6.14, 26.3], [1.64, 3.92, 26.3], [-0.62, 6.12, 24.04], [1.61, 6.15, 24.1], [1.63, 6.1, 21.88], [-0.57, 6.16, 21.83], [-0.59, 6.14, 19.7], [1.62, 6.14, 19.6], [3.82, 8.36, 30.62], [-2.79, 3.93, 30.84], [1.6, 8.35, 28.48], [3.81, 8.35, 28.55], [3.81, 8.35, 26.3], [3.83, 6.14, 26.3], [1.6, 8.35, 24.05], [3.8, 8.35, 24.1], [3.84, 8.36, 21.88], [1.59, 8.35, 21.83], [1.6, 8.35, 19.76], [3.81, 8.35, 19.6], [1.66, 1.71, 30.62], [1.64, 3.93, 30.84], [-0.55, 1.71, 28.48], [1.66, 1.71, 28.55], [1.66, 1.71, 26.3], [-5.03, 6.14, 26.3], [-0.58, 1.71, 24.05], [1.66, 1.7, 24.09], [1.67, 1.71, 21.88], [-0.54, 1.7, 21.83], [-0.56, 1.71, 19.73], [1.66, 1.71, 19.62], [3.86, 3.93, 30.62], [3.84, 6.14, 30.84], [1.64, 3.92, 28.48], [3.85, 3.92, 28.55], [3.85, 3.92, 26.3], [-2.83, 8.35, 26.3], [1.65, 3.94, 24.05], [3.84, 3.91, 24.1], [3.88, 3.95, 21.89], [1.63, 3.91, 21.83], [1.64, 3.92, 19.73], [3.85, 3.92, 19.55], [6.05, 6.14, 30.62], [-0.55, 1.71, 30.84], [3.83, 6.14, 28.48], [6.05, 6.14, 28.55], [6.05, 6.14, 26.3], [-0.64, 10.57, 26.3], [3.85, 6.11, 24.04], [6.07, 6.15, 24.1], [6.01, 6.1, 21.89], [3.82, 6.16, 21.83], [3.82, 6.14, 19.7], [6.05, 6.14, 19.55], [-2.81, 6.14, 30.62], [-2.83, 8.36, 30.84], [-5.03, 6.14, 28.48], [-2.81, 6.14, 28.55], [-2.81, 6.14, 26.3], [-2.79, 3.92, 26.3], [-5.02, 6.11, 24.05], [-2.82, 6.15, 24.1], [-2.79, 6.1, 21.89], [-5.04, 6.15, 21.83], [-5.03, 6.14, 19.73], [-2.81, 6.14, 19.54], [-0.61, 8.36, 30.62], [-0.63, 10.57, 30.84], [-2.83, 8.35, 28.48], [-0.62, 8.35, 28.55], [-0.62, 8.35, 26.3], [-0.6, 6.14, 26.3], [-2.81, 8.35, 24.05], [-0.6, 8.35, 24.1], [-0.66, 8.36, 21.88], [-2.85, 8.35, 21.83], [-2.83, 8.35, 19.73], [-0.62, 8.35, 19.6], [1.58, 10.57, 30.62], [-5.02, 6.14, 30.84], [-0.64, 10.57, 28.48], [1.58, 10.57, 28.55], [1.58, 10.57, 26.3], [1.6, 8.35, 26.3], [-0.67, 10.58, 24.04], [1.57, 10.56, 24.1], [1.59, 10.6, 21.88], [-0.61, 10.55, 21.83], [-0.63, 10.56, 19.7], [1.57, 10.57, 19.6]], "largest_force_eV_per_A": 0.059}, "notes_on_the_results": {"warnings": ["The calculated cell of In differs in shape from its measured one by over 5%, so the fit and the strains may not be the real crystal's."]}, "run_times": ["structure search with the learned potential PET-MAD and D3 (148 atoms): 161 s on 16 vCPUs (AMD EPYC).", "r²SCAN+rVV10 relaxation of a slab in our DFT code, 3 runs (40 to 148 atoms): 39 to 328 s each on 16 vCPUs (Intel Xeon).", "r²SCAN+rVV10 single point of a slab in our DFT code, 3 runs (40 to 148 atoms): 21 to 386 s each on 16 vCPUs (AMD EPYC, Intel Xeon)."]}